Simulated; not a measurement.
{"formula": "SrMo(BO3)2", "space_group": "R-3", "property": "lattice thermal conductivity", "of": {"temperature_K": 300}, "method": {"name": "harmonic phonons by finite displacements in r²SCAN+U", "program": "Our DFT code for the forces and phonopy 4.13 for the interpolation, with our own scripts for the force constants and sums", "known_error": "In our tests of r²SCAN, 11 of 136 crystals with a measured structure had an imaginary mode, and in 7 crystals whose lowest mode was at 20i to 73i cm⁻¹, VASP's lay within 9 cm⁻¹ of it."}, "notes": ["Wavevectors q are in the reciprocal axes of the conventional cell.", "The remaining notes are on the crystal's structure and ground state.", "The gap in r²SCAN+U may be too narrow, but a U on Mo or W can also open a gap in a crystal that is really a metal.", "r²SCAN+U can choose the wrong magnetic order, or give one to a crystal that really has none."], "caution": "Some of these results are doubtful; see the notes after them.", "values": {"conductivity_W_per_m_K": null}, "structure": {"cell": {"a": 4.938, "c": 16.734}, "sites": [["Sr", "3a", 0, 0, 0], ["Mo", "3b", 0, 0, 0.5], ["B", "6c", 0, 0, 0.2363], ["O", "18f", 0.034, 0.4151, 0.9053]], "relaxed_in": "r²SCAN+U (U = 2.7 eV on Mo)", "starting_structure": "a calculated one from the Alexandria database"}, "ground_state": {"method": "r²SCAN+U", "program": "our DFT code", "energy_above_hull_meV_per_atom": 39, "magnetic_order": "ferromagnetic", "kind_of_order_is_decided_in_this_method": false}, "notes_on_the_results": {"notes": ["No conductivity was calculated, since the Boltzmann equation needs every phonon to be real.", "There are imaginary modes at 3 of the 4 wavevectors that were calculated. The lowest calculated mode is 203i cm⁻¹ at q = (0, 0, 3/2). It has 91% of its kinetic energy on O. O moves furthest. So the crystal would distort at 0 K, unless zero-point motion prevents it. Heat can make such a structure stable, which harmonic phonons can't show.", "The remaining notes are on the crystal's structure and ground state.", "The magnetic order is undecided, since the lowest states are too close to rank with confidence.", "The gap depends on the order: in r²SCAN+U and on the same k-points, another state, with opposed spins and no net moment, has a gap that is 0.10 eV wider."]}, "run_times": {"this_property": ["Our DFT code, r²SCAN+U single point (10 atoms, 200 k-points, spin-polarised): 17 s on 4 vCPUs (AMD EPYC).", "Our DFT code, r²SCAN+U single point, 50 runs (spin-polarised): from 15 s (10 atoms, 200 k-points) to 46 s (20 atoms, 100 k-points) on 16 vCPUs (AMD EPYC), summing to 26 min.", "Our DFT code, PBEsol+U single point, 5 runs (10 atoms, spin-polarised): from 5 s (50 k-points, light settings) to 15 s (400 k-points) on 4 vCPUs (AMD EPYC), summing to 40 s.", "Our DFT code, PBEsol+U search for the lowest filling of the orbitals, 2 runs (10 atoms, 25 k-points, spin-polarised, light settings): 3 to 11 s each on 4 vCPUs (AMD EPYC).", "Our DFT code, PBEsol+U relaxation (10 atoms, 81 k-points, spin-polarised, 6 steps): 13 s on 4 vCPUs (AMD EPYC).", "Our DFT code, PBEsol+U single point with band energies, 2 runs (10 atoms, 400 k-points, spin-polarised): 9 s (bands at 139 k-points) and 9 s (bands at 73 k-points) on 16 vCPUs (AMD EPYC).", "Our DFT code, PBEsol+U single point with band energies (10 atoms, 400 k-points, bands at 19 k-points, spin-polarised): 15 s on 4 vCPUs (AMD EPYC).", "Our DFT code, PBEsol+U DFPT permittivity and Born charges with their ground state (10 atoms, 196 k-points, further k-points of its own for the field's response, spin-polarised): 25 s on 16 vCPUs (AMD EPYC).", "phonopy, phonon spectrum and thermal properties from given force constants (10 atoms): 5 s on 4 vCPUs (AMD EPYC).", "phonopy, phonon density of states from given force constants (10 atoms): 3 s on 4 vCPUs (AMD EPYC).", "Together these used 7.1 vCPU-hours."]}}